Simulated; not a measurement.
{"formula": "Sr3P6O6N8", "space_group": "P-3", "property": "point defect", "of": {"defect": "S on N's site", "site": ["N", "6g", 0.0275, 0.3302, 0.3942]}, "method": {"name": "HSE06 supercell at one k-point, with the atoms held where r²SCAN left them after a search in PBEsol, and corrected for its size", "program": "VASP 6.6.1, with our DFT code for the band gap and the permittivities, and pydefect 0.10.1 for the correction"}, "notes": ["Only the nearest neighbours are listed, so longer bonds may be left out.", "The remaining notes are on the crystal's structure and ground state.", "The gap in r²SCAN is typically 20 to 30% too narrow, by our tests."], "caution": "Some of these results are doubtful; see the notes after them.", "structure": {"cell": {"a": 7.312, "c": 6.031}, "sites": [["Sr", "1a", 0, 0, 0], ["Sr", "2d", "1/3", "2/3", 0.1158], ["P", "6g", 0.176, 0.3982, 0.6104], ["O", "6g", 0.0739, 0.3641, 0.8387], ["N", "2d", "1/3", "2/3", 0.58], ["N", "6g", 0.0275, 0.3302, 0.3942]], "relaxed_in": "r²SCAN", "starting_structure": "a measured one from the Crystallography Open Database"}, "values": {"host_band_gap_eV": 6.01, "stable_charges": [1, -1, -2, -3], "transition_levels": [{"charges": "+1/-1", "above_valence_band_eV": 3.67, "below_conduction_band_eV": 2.34}, {"charges": "-1/-2", "above_valence_band_eV": 4.18, "below_conduction_band_eV": 1.83}, {"charges": "-2/-3", "above_valence_band_eV": 4.88, "below_conduction_band_eV": 1.13}]}, "ground_state": {"method": "r²SCAN", "program": "our DFT code", "energy_above_hull_meV_per_atom": 0, "magnetic_order": "none"}, "notes_on_the_results": {"notes": ["Charges from +1 to −3 were calculated, in a supercell of 69 atoms whose images lie 9.5 Å apart. There, at one mean-value k-point, away from Γ, VASP relaxed 22 defect structures with PBEsol, and then, with r²SCAN, the best at each charge that the defect held. A relaxation stops, often at its first step in the second functional, once it is predicted to gain under 4 meV more in the first or 8 meV in the second, and that gain is counted. One that runs out of steps may have up to 50 meV left. The size correction (after Kumagai and Oba) uses a static permittivity of 9.9 to 12.9 by axis. Of two sites it is on the one that is lowest at a charge of +1, by 1.61 eV in PBEsol. Its other charges were started only there, and on another site its levels may differ.", "VASP then ran HSE06 on five of the defect's structures and on the perfect cell, with the atoms held. Those are the states that were stable in r²SCAN or might become so, and the hybrid hasn't tested any other charge. The valence-band top is the perfect cell's highest level, moved by r²SCAN's step from its k-point to the true top, and the gap of 6.0 eV is HSE06's by our DFT code.", "As the Fermi level rises through the gap, the defect's charge goes from +1 to −1, then −2, then −3. (+1/−1) lies 3.67 eV above the valence-band top and 2.34 eV below the conduction-band bottom. It takes more than one electron at once (negative U), and there the charge 0 lies 0.16 eV higher. (−1/−2) lies 4.18 eV above the valence-band top and 1.83 eV below the conduction-band bottom. (−2/−3) lies 4.88 eV above the valence-band top and 1.13 eV below the conduction-band bottom.", "Counting from the valence-band top, the study from r²SCAN's energies, in the same gap, has (+1/−1) at 3.68 eV; (−1/−2) at 4.01 eV; (−2/−3) at 5.06 eV.", "At a charge of +1, it has 2 P at 2.04 to 2.07 Å, where N had 2 P at 1.60 Å, and lies 0.5 Å off the site. At a charge of −1, it has 2 P at 1.95 to 2.62 Å and 2 Sr at 2.76 to 2.87 Å, where N had 2 P at 1.60 Å and 1 Sr at 2.89 Å, and lies 1.0 Å off the site. At a charge of −2, with one unpaired electron and 54% of the atoms' spin on one P, it has 1 P at 1.94 Å, where N had 2 P at 1.60 Å (of which 1 P is now 2.58 Å away), and lies 0.5 Å off the site, and one P atom has moved 1.4 Å off its site. At a charge of −3, it has 2 P at 2.13 to 2.30 Å, 1 Sr at 2.60 Å and 1 O at 2.60 Å, where N had 2 P at 1.60 Å (of which 1 P is now 2.63 Å away), and lies 1.8 Å off the site, and one Sr atom has moved 0.7 Å away from the defect's site.", "In the study in r²SCAN, the last electron at a charge of −3 is bound hardly more deeply, if at all, than one that traps itself in the perfect crystal, which gains 1.40 eV with its self-interaction avoided. So it may belong or pass to the host, and that charge may not be stable. HSE06 often makes so wide a gap too narrow, by a few tenths of an eV or, in the widest, by over 2 eV, so levels may lie further from one edge or both than is given, and one just inside the true gap may be missed."], "on_the_method": {"known_error": "Twenty donors' levels were 0.13 eV from measured ones on average, but the eight deeper than 0.1 eV were 0.3 off and the worst 1.2."}}, "run_times": {"this_property": ["Our DFT code, r²SCAN single point (23 atoms, 4×4×4 k-mesh): 12 s on 4 vCPUs (AMD EPYC).", "Our DFT code, HSE06 single point with band energies (23 atoms, 3×3×3 k-mesh, bands at 2 k-points): 49 s on 16 vCPUs (AMD EPYC).", "Our DFT code, r²SCAN single point with band energies (23 atoms, 80 k-points, bands at 4 k-points): 10 s on 4 vCPUs (AMD EPYC).", "Our DFT code, r²SCAN DFPT Γ-point phonons, permittivity and Born charges with their ground state (23 atoms, 4×4×4 k-mesh, further k-points of its own for the field's response): 53 s on 16 vCPUs (AMD EPYC).", "pydefect, finite-size charge corrections, 27 runs: 2 to 4 s each on 4 vCPUs (AMD EPYC), summing to 78 s.", "Its runs, timed or not, include those on the perfect crystal, and the semilocal search for the defect's structures."]}}